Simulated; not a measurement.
{"formula": "Sc2Hf3N4", "space_group": "P-3m1", "property": "pair of antisites", "of": {"defect": "Hf and Sc on each other's sites", "charge": 0}, "method": {"name": "r²SCAN supercell, relaxed in a fixed cell", "program": "dft", "known_error": "It wasn't checked against measurement; in our tests larger cells changed it by up to 0.52 eV, and may change it by more where the two atoms aren't neighbours or leave their sites."}, "notes": ["Two nearby atoms of unlike elements, from among Hf and Sc, were exchanged in a supercell of 81 atoms that repeats every 9.6 Å, and all atoms were relaxed in the fixed cell.", "An element's sites are numbered in the order in which the structure lists them.", "The values leave out spin–orbit coupling."], "values": {"energy_to_exchange_two_nearby_atoms_eV": -0.25}, "structure": {"cell": {"a": 3.199, "c": 12.966}, "sites": [["Sc", "2d", "1/3", "2/3", 0.2038], ["Hf", "1a", 0, 0, 0], ["Hf", "2d", "1/3", "2/3", 0.5992], ["N", "2c", 0, 0, 0.3006], ["N", "2d", "1/3", "2/3", 0.9038]], "relaxed_in": "r²SCAN", "starting_structure": "a calculated one from the Alexandria database"}, "ground_state": {"method": "r²SCAN", "program": "dft", "energy_above_hull_meV_per_atom": 11, "magnetic_order": "none"}, "notes_on_the_results": {"notes": ["The cheapest pair is Hf1–Sc (3.22 Å), whose exchange takes −0.25 eV. Since that is below zero, the crystal is lower with some atoms exchanged than in this order.", "The mean distance to the atoms that were nearest to each site goes from 2.23 to 2.25 Å with Sc on Hf1's site (6 N) and from 2.27 to 2.25 Å with Hf on Sc's site (6 N).", "A learned potential (PET-OMat) gave DFT its first guesses, and found no other low minimum by pushing the atoms around this pair, leaving aside any in which it goes back. Also relaxed: Hf2–Sc (3.15 Å), 0.97 eV higher. That comparison is only on the relaxation's coarser k-points."]}, "run_times": {"this_property": ["The learned potential PET-OMat, relaxations of a supercell with an antisite pair (81 atoms, 2 defect positions): 34 s on 16 vCPUs (AMD EPYC).", "r²SCAN relaxation in a fixed cell, 3 runs (81 atoms, 18 k-points, 4 steps): 69 to 83 s each on 16 vCPUs (AMD EPYC), summing to 3.7 min.", "r²SCAN single point, 6 runs: from 48 s (9 atoms, 1,296 k-points) to 5.1 min (81 atoms, 144 k-points) on 16 vCPUs (AMD EPYC), summing to 16 min.", "r²SCAN single point (9 atoms, 162 k-points): 20 s on 4 vCPUs (AMD EPYC).", "Together these used 5.4 vCPU-hours.", "Its runs, timed or not, include those on the perfect crystal."]}}